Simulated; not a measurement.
{"material": "amorphous TiO₂", "defect": "Sn in place of Ti", "method": "These results are calculated by density functional theory, in the hybrid HSE06 unless a key names another functional. The film is modelled by 6 periodic cells, with no surface, which were chosen from 8 for a low energy and a wide gap. First the learned potential PET-MAD-S 1.6 quenched them from the melt at about 50 K/ps, with springs to keep hot anions from pairing. r²SCAN then aged each by keeping whichever of over 100 local disturbances lowered it, and r²SCAN+rVV10 relaxed it to zero stress. Plain r²SCAN then relaxed its atoms once more. Each site is a random Ti atom of a cell. The film only relaxes about the defect, and isn't melted or annealed with it, so an impurity that was there during growth may be bonded otherwise. Our plane-wave PAW DFT code relaxed each charge at fixed volume and spin, first in r²SCAN (500 eV) from distorted starts and from the neighbouring charges' structures, and then in HSE06 (450 eV) from the best of those, at Γ. Spin–orbit coupling and zero-point motion are left out. Charged cells have Kumagai and Oba's correction, and vertical levels that of Gake et al., both in our own code, with the film's dielectric constants from perturbation theory in r²SCAN, at Γ in one to three of its cells.", "known_error": "In our tests, mostly on vacancies, H and main-group guests in oxides and nitrides, a site's thermodynamic level in HSE06 moved by 0.05 eV in VASP at the same structures (root mean square), by 0.2 in a cell four times as large, and by 0.2 with 60% more starts, which moved a mean of six sites by 0.1. Most hardly moved, and a few by 1 eV or more. Those starts moved HSE06's vertical levels by 0.4 eV, and formation energies in both HSE06 and r²SCAN by 0.2, apart from two sites in Si₃N₄. Where we compared them, HSE06's gaps of such cells lay from about 1.5 eV under measured ones (SiO₂ and AlN) to about 1 over (Nb₂O₅), so whether a level near an edge is in a real film's gap isn't settled.", "check_against_measurements": "In HSE06, eleven vertical levels in amorphous oxides were 0.9 eV from measured absorption, photoemission and detrapping energies (root mean square), which misses our bar of 0.6, though an absorption also has the attraction that these leave out. The error in a change was 1.2 eV, against 2.1 for predicting none. HSE06's thermodynamic levels in two silicate glasses failed against redox potentials in melts: under 80% of pairs were in order, and changes were worse than predicting none. A melt compensates each charge and these cells don't, and the errors follow the defect's charge, by about 1 eV for each unit.", "definitions": "A level is the Fermi level at which two relaxed charges are equal in energy, whatever barrier lies between them. A vertical level keeps the atoms of its first charge, and has no attraction between electron and hole. Each method's edges are its own highest filled and lowest empty levels of the same cell with nothing added. They can be tail states, and they and the film's own traps can lie on the miscoordinated atoms that a fast quench leaves. U is the level at which a charge gains an electron less that at which it loses one. It is given only at sites where every carrier is on or beside the defect, and the spin on the Sn changes in both steps with no bond between anions made or broken, so its mean needn't be the difference of the mean levels. A carrier counts as spread if under about half of it lies in a sphere of 15 atoms' volume. So small a cell can't hold a shallow, hydrogen-like state. A state with no unpaired electron is spin-restricted. Each method has its own state of each charge, which is the lowest that it found, except that one with a spread carrier has to be 0.7 eV lower to count, and one with a carrier trapped elsewhere 0.5 eV. Charges that weren't tried can be lower, as the film itself can trap further carriers. A bond is any contact within 0.45 Å of the covalent radii's sum that no third atom bridges at over 80°. Formation energies have the Fermi level at the method's own valence edge, and exchange atoms with grey Sn and ω-Ti. They leave out what the glass itself gained, where undoing the defect shows a gain. If the Sn held all the change, its formal valence would be the charge plus 4. An atom's spin or share is that in its Voronoi cell.", "charges_tried": ["+1", "0", "−1", "−2"], "site": "5 of 6", "place_angstrom": [7.19, 5.58, 5.88], "bonds_of_the_Ti_that_was_there_in_r2scan": "O at 1.84, O at 1.92, O at 1.94, O at 1.96, O at 2.01, O at 2.19 Å", "the_host_cells_atoms_by_number_of_bonds_in_r2scan": {"O": {"2": 16, "3": 49, "4": 7}, "Ti": {"5": 12, "6": 21, "7": 3}}, "structure_before_relaxing_made_from_the_r2scan_host": {"lattice_angstrom": [[10.598, 0.088, -0.123], [0.089, 10.547, -0.091], [-0.128, -0.089, 11.126]], "positions_angstrom": {"O1": [3.13, 9.48, 5.54], "O2": [3.75, 8.34, 9.42], "O3": [0.63, 1.91, 8.08], "O4": [7.34, 2.26, 3.4], "O5": [7.53, 2.37, 9.15], "O6": [6.27, 10.16, 5.37], "O7": [8.81, 9.53, 0.02], "O8": [8.12, 7.13, 4.63], "O9": [8.92, 0.26, 5.01], "O10": [9.63, 1.46, 10.42], "O11": [5.44, 4.07, 9.72], "O12": [1.95, 5.38, 2.14], "O13": [6.67, 7.08, 6.96], "O14": [5.39, 8.2, 3.67], "O15": [3.64, 4.04, 0.66], "O16": [0.79, 0.66, 3.8], "O17": [9.02, 5.43, 6.49], "O18": [6.1, 1.52, 6.97], "O19": [10.34, 7.64, 5.94], "O20": [7.91, 5.31, 10.35], "O21": [2.17, 3.1, 3.22], "O22": [5.11, 6.12, 11.08], "O23": [2.23, 6.89, 5.01], "O24": [5.13, 3.42, 3.04], "O25": [3.52, 4.98, 4.67], "O26": [7.21, 5.79, 2.03], "O27": [8.35, 9.03, 6.47], "O28": [0.64, 10.0, 6.58], "O29": [6.01, 10.56, 2.42], "O30": [3.5, 0.93, 7.66], "O31": [9.66, 4.08, 8.82], "O32": [0.9, 4.98, 6.38], "O33": [2.56, 6.31, 10.87], "O34": [4.18, 6.16, 2.51], "O35": [1.37, 2.35, 0.89], "O36": [4.38, 1.67, 1.07], "O37": [5.25, 1.43, 9.38], "O38": [9.12, 7.21, 8.45], "O39": [0.69, 5.95, 9.11], "O40": [3.6, 5.98, 8.48], "O41": [7.16, 1.04, 0.64], "O42": [3.0, 0.09, 2.86], "O43": [9.89, 7.13, 0.0], "O44": [0.43, 8.78, 4.14], "O45": [6.05, 5.76, 4.3], "O46": [0.76, 10.27, 1.14], "O47": [2.78, 3.23, 9.5], "O48": [1.81, 7.35, 7.38], "O49": [5.58, 9.85, 10.35], "O50": [8.08, 4.43, 4.51], "O51": [7.53, 10.13, 8.44], "O52": [6.28, 7.63, 9.26], "O53": [3.29, 3.84, 7.0], "O54": [4.33, 6.8, 6.23], "O55": [10.52, 4.6, 0.42], "O56": [8.95, 1.49, 7.19], "O57": [2.75, 0.55, 10.2], "O58": [6.61, 8.27, 1.22], "O59": [4.0, 8.55, 0.94], "O60": [9.91, 2.73, 2.27], "O61": [2.97, 8.24, 3.13], "O62": [1.12, 8.0, 1.58], "O63": [0.93, 8.61, 9.83], "O64": [8.27, 8.79, 3.0], "O65": [1.73, 1.91, 5.9], "O66": [6.5, 4.29, 7.0], "O67": [9.08, 0.44, 2.24], "O68": [4.9, 9.3, 7.54], "O69": [9.97, 2.68, 5.0], "O70": [6.81, 3.5, 1.24], "O71": [4.1, 1.34, 4.84], "O72": [-0.13, 4.94, 3.57], "Ti73": [7.53, 0.26, 6.55], "Ti74": [-0.62, 4.42, 5.19], "Ti75": [2.81, 5.58, 6.51], "Ti76": [0.62, 4.04, 2.14], "Ti77": [2.39, 1.54, 4.17], "Ti78": [2.83, 2.16, 11.14], "Ti79": [10.36, 1.41, 0.96], "Ti80": [6.63, 4.93, 0.08], "Ti81": [4.56, 0.14, 6.1], "Ti82": [7.0, 7.32, 3.13], "Ti83": [5.91, 1.85, 1.92], "Ti84": [4.88, 7.5, 7.9], "Ti85": [9.0, 1.65, 3.63], "Ti86": [9.2, 8.66, 4.8], "Ti87": [9.77, 5.48, 10.18], "Ti88": [9.52, 2.36, 8.8], "Ti89": [4.16, 10.36, 9.14], "Ti90": [2.43, 2.4, 7.66], "Ti91": [1.58, 8.54, 5.8], "Ti92": [3.72, 4.79, 10.17], "Ti93": [6.8, 0.66, 9.95], "Ti94": [6.84, 4.29, 3.14], "Ti95": [7.78, 9.87, 1.47], "Ti96": [1.46, 9.57, 2.8], "Ti97": [2.67, 6.98, 1.54], "Ti98": [10.57, 8.75, 0.02], "Ti99": [10.46, 6.39, 7.28], "Ti100": [4.5, 9.42, 2.48], "Ti101": [0.01, 1.09, 6.36], "Ti102": [2.07, 7.3, 9.3], "Ti103": [7.72, 8.19, 8.07], "Ti104": [3.97, 6.92, 4.31], "Ti105": [6.11, 2.94, 8.19], "Ti106": [3.55, 4.41, 2.94], "Ti107": [5.35, 7.99, 10.91], "Sn108": [7.19, 5.58, 5.88]}}, "gap_in_hse06_ev": 4.22, "gap_in_r2scan_ev": 2.98, "levels": [{"charges": "+1/0", "above_valence_edge_in_hse06_ev": 1.13, "below_conduction_edge_in_hse06_ev": 3.09, "above_valence_edge_in_r2scan_ev": 0.35, "notes_on_hse06": ["Here a carrier lies mainly on the film's atoms beyond the defect's first neighbours at charge +1, in a trap that the film has anyway or that the defect made."]}, {"charges": "0/−1", "above_valence_edge_in_hse06_ev": 3.66, "below_conduction_edge_in_hse06_ev": 0.56, "above_valence_edge_in_r2scan_ev": 2.93, "notes_on_hse06": ["Here a carrier lies mainly on the film's atoms beyond the defect's first neighbours at charge −1, in a trap that the film has anyway or that the defect made."]}, {"charges": "−1/−2", "above_valence_edge_in_hse06_ev": 3.7, "below_conduction_edge_in_hse06_ev": 0.51, "above_valence_edge_in_r2scan_ev": 2.99, "notes_on_hse06": ["Here a carrier lies mainly on the film's atoms beyond the defect's first neighbours at charge −1 and −2, in a trap that the film has anyway or that the defect made."]}], "states_in_hse06": [{"charge": "+1", "unpaired_electrons": 1, "carriers": "some trapped elsewhere in the film", "lowest_of_the_charges_tried_at_fermi_levels": "below 1.13 eV", "formation_energy_in_r2scan_ev": 4.42, "correction_included_in_hse06_ev": 0.11, "bonds_of_the_added_Sn": "O at 1.98, O at 1.99, O at 2.02, O at 2.04, O at 2.08, O at 2.15 Å", "atoms_with_most_spin": [{"atom": "O6", "spin": 0.9, "from_the_added_atom_angstrom": 4.8, "bonds": "Ti at 2.00, Ti at 2.05 Å"}], "other_minima": [{"uncorrected_energy_over_this_in_hse06_ev": 0.17, "unpaired_electrons": 1}, {"uncorrected_energy_over_this_in_hse06_ev": 0.47, "unpaired_electrons": 1}], "unpaired_electrons_tried_in_either_method": [1], "starts": {"HSE06": 3, "r²SCAN": 8}, "largest_force_ev_per_angstrom": 0.013, "relaxed_positions_of_atoms_that_moved_over_0.15_angstrom": {"O18": [6.27, 1.55, 6.95], "O27": [8.13, 9.03, 6.39], "Ti73": [7.59, 0.35, 6.67], "Ti81": [4.29, -0.02, 6.14], "Ti91": [1.42, 8.44, 5.79]}}, {"charge": "0", "unpaired_electrons": 0, "lowest_of_the_charges_tried_at_fermi_levels": "above 1.13 eV and below 3.66 eV", "formation_energy_in_r2scan_ev": 4.77, "bonds_of_the_added_Sn": "O at 1.99, O at 2.00, O at 2.02, O at 2.03, O at 2.08, O at 2.16 Å", "unpaired_electrons_tried_in_either_method": [0], "starts": {"HSE06": 1, "r²SCAN": 7}, "largest_force_ev_per_angstrom": 0.021}, {"charge": "−1", "unpaired_electrons": 1, "carriers": "some trapped elsewhere in the film", "lowest_of_the_charges_tried_at_fermi_levels": "above 3.66 eV and below 3.70 eV", "formation_energy_in_r2scan_ev": 7.7, "correction_included_in_hse06_ev": -0.03, "bonds_of_the_added_Sn": "O at 1.99, O at 2.00, O at 2.02, O at 2.03, O at 2.08, O at 2.15 Å", "atoms_with_most_spin": [{"atom": "Ti75", "spin": 0.8, "from_the_added_atom_angstrom": 4.4, "bonds": "O at 1.98, O at 2.04, O at 2.05, O at 2.10, O at 2.14, O at 2.22, O at 2.25 Å"}], "unpaired_electrons_tried_in_either_method": [1], "starts": {"HSE06": 2, "r²SCAN": 9}, "largest_force_ev_per_angstrom": 0.034}, {"charge": "−2", "unpaired_electrons": 2, "carriers": "some trapped elsewhere in the film", "lowest_of_the_charges_tried_at_fermi_levels": "above 3.70 eV", "formation_energy_in_r2scan_ev": 10.69, "correction_included_in_hse06_ev": -0.04, "bonds_of_the_added_Sn": "O at 1.98, O at 2.00, O at 2.02, O at 2.03, O at 2.04, O at 2.16 Å", "atoms_with_most_spin": [{"atom": "Ti75", "spin": 0.81, "from_the_added_atom_angstrom": 4.4, "bonds": "O at 1.98, O at 2.04, O at 2.04, O at 2.10, O at 2.15, O at 2.23, O at 2.25 Å"}, {"atom": "Ti94", "spin": 0.79, "from_the_added_atom_angstrom": 3.2, "bonds": "O at 1.93, O at 1.98, O at 2.01, O at 2.09, O at 2.12, O at 2.16 Å"}], "other_minima": [{"uncorrected_energy_over_this_in_hse06_ev": 0.77, "unpaired_electrons": 0, "carriers": "on or beside the defect"}], "unpaired_electrons_tried_in_either_method": [0, 2], "starts": {"HSE06": 4, "r²SCAN": 18}, "largest_force_ev_per_angstrom": 0.013}]}